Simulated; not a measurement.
{"formula": "Sr2Au4ZnAl3", "space_group": "P-4m2", "property": "electric field gradients and quadrupole couplings", "method": {"name": "r²SCAN", "program": "dft", "known_error": "These runs use's own PAW data, which differ from the ground state's."}, "notes": ["The gradients are for atoms at rest. Vzz is the tensor's principal value of largest size. A coupling is the size of eQVzz/h, for the isotope's tabulated quadrupole moment Q (Stone, IAEA, INDC(NDS)-0833, 2021). A site's number counts its element's sites in the structure's order.", "Spin–orbit coupling is left out, which can move the gradients at and beside Au. In our tests it moved some heavy elements' by next to nothing, and Bi's in Bi₂Se₃ by over half.", "At Sr, Zn, Al1 and Al2, a coarser mesh of k-points may change the gradient by up to a quarter, or by 0.04 × 10²¹ V/m² where it is small."], "caution": "Some of these results are doubtful; see the notes after them.", "values": {"sites": {"Sr": {"Vzz_1e21_V_per_m2": 1.37, "asymmetry": 0.88, "isotope": "87Sr", "quadrupole_coupling_size_MHz": 10.1, "highest_NQR_line_MHz": 1.57}, "Au1": {"Vzz_1e21_V_per_m2": 6.45, "asymmetry": 0.0, "Vzz_axis": "along c", "isotope": "197Au", "quadrupole_coupling_size_MHz": 85.3, "highest_NQR_line_MHz": 42.6}, "Au2": {"Vzz_1e21_V_per_m2": 4.16, "asymmetry": 0.0, "Vzz_axis": "along c", "isotope": "197Au", "quadrupole_coupling_size_MHz": 55.1, "highest_NQR_line_MHz": 27.5}, "Au3": {"Vzz_1e21_V_per_m2": 11.3, "asymmetry": 0.69, "Vzz_axis": "at right angles to c", "isotope": "197Au", "quadrupole_coupling_size_MHz": 150, "highest_NQR_line_MHz": 80.5}, "Zn": {"Vzz_1e21_V_per_m2": 3.86, "asymmetry": 0.0, "isotope": "67Zn", "quadrupole_coupling_size_MHz": 11.4, "highest_NQR_line_MHz": 3.42}, "Al1": {"Vzz_1e21_V_per_m2": -0.33, "asymmetry": 0.0, "isotope": "27Al", "quadrupole_coupling_size_MHz": 1.17, "highest_NQR_line_MHz": 0.35}, "Al2": {"Vzz_1e21_V_per_m2": -0.28, "asymmetry": 0.3, "isotope": "27Al", "quadrupole_coupling_size_MHz": 0.975, "highest_NQR_line_MHz": 0.287}}}, "structure": {"cell": {"a": 4.542, "c": 10.319}, "sites": [["Sr", "2g", 0, 0.5, 0.251], ["Au", "1a", 0, 0, 0], ["Au", "1b", 0.5, 0.5, 0], ["Au", "2g", 0, 0.5, 0.6288], ["Zn", "1c", 0.5, 0.5, 0.5], ["Al", "1d", 0, 0, 0.5], ["Al", "2g", 0, 0.5, 0.8767]], "relaxed_in": "r²SCAN", "starting_structure": "a calculated one from the Alexandria database"}, "ground_state": {"method": "r²SCAN", "program": "dft", "energy_above_hull_meV_per_atom": 12, "magnetic_order": "none"}, "notes_on_the_results": {"notes": ["At Au2, a coarser mesh of k-points changes the gradient by 9%.", "By Löwdin's projections in the DFT code, Au1's d orbitals hold 9.61 electrons, and dxy + dx²−y² − (dxz + dyz)/2 − dz² is −0.01, with z along the axis of Vzz; Au2's d orbitals hold 9.61 electrons, and dxy + dx²−y² − (dxz + dyz)/2 − dz² is 0.00, with z along the axis of Vzz; Au3's d orbitals hold 9.63 electrons, and dxy + dx²−y² − (dxz + dyz)/2 − dz² is −0.04, with z along the axis of Vzz. These counts move charge from anions to cations, so they compare only between sites with like neighbours, and to about 0.03 electron. A positive imbalance makes Vzz more positive, but uneven p orbitals, which aren't counted, often outweigh it.", "The gradient at Au1, Au2 and Au3 is less sure than the known error says. Those of linear gold(I) were 11 to 38% too small, and those of square-planar gold(III) up to 1.9 mm/s off, most of all where the measured one is near zero.", "Where the asymmetry is near 1, Vzz's sign and axis say little."]}, "run_times": {"this_property": ["r²SCAN single point with electric field gradients (10 atoms, 1,960 k-points): 3.0 min on 4 vCPUs (Intel Xeon).", "r²SCAN single point with electric field gradients on a coarser k-mesh as a check (10 atoms, 968 k-points): 83 s on 4 vCPUs (Intel Xeon).", "r²SCAN single point (10 atoms, 432 k-points): 34 s on 4 vCPUs (AMD EPYC).", "Together these used 20 vCPU-minutes."]}}